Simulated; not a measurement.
{"molecule": "GeEt2Cl2", "what": "The cross section and rate for the ionisation of dichlorodiethylgermane by electrons, with its polarisability, in the gas", "formula": "C4H10Cl2Ge", "ligands": {"Et": "ethyl"}, "about": "Each species is calculated as one molecule in vacuum, in its lowest form found. Molecules are chosen to fill series, and some have never been made.", "series": ["The ions of MEt2Cl2, in the gas", "The ions of GeCl2X2, in the gas", "The ions of GeEtₙCl2, in the gas", "The ions of GeEt₄₋ₙClₙ, in the gas", "The ions of GeEt2Clₙ, in the gas"], "method": {"structure": "The lowest form found of the neutral, a singlet, from starts that the learned potential OrbMol-v2 proposed. It was relaxed in ωB97X-D3(BJ), in PySCF.", "cross_section": "The binary-encounter-Bethe (BEB) model of Kim and Rudd (Phys. Rev. A 50, 3954), a formula with no fitted constant, on the binding and kinetic energies of Hartree–Fock orbitals from PySCF 2.15.1. Those are in def2-TZVP. The level with the largest share (96%) of the orbital that ωB97X-D3(BJ)'s ion lacks is moved to ωB97M-V's vertical ionisation energy, as is any that lies above that, and the others keep Hartree–Fock's energies, which are often too deep. The rates depend strongly on those levels, so they're rougher than the peak. It's the total over all the ions that a collision gives, but leaves out excitation followed by autoionisation. Orbitals of like energies are listed together. Atoms beyond Ne have that basis uncontracted, and SBKJC core potentials, after Huo and Kim (Chem. Phys. Lett. 319, 576). Ionisation from those cores is left out.", "on_G₀W₀'s_levels": "The same sum, on ωB97X-D3(BJ)'s orbitals in that basis, with their binding energies from PySCF's G₀W₀ (density-fitted, by analytic continuation), and with no level moved. Each estimates a band of the photoelectron spectrum, without spin–orbit coupling, though beyond about 20 eV a real band often breaks up into satellites. Levels that DFT puts deeper than 40 eV only keep DFT's energies, and are marked so. A level's make-up is Löwdin's, in the free atoms' orbitals.", "dipole_and_polarisability": "ωB97M-V without its VV10 term, in PySCF, with all electrons in x2c-TZVPPall and diffuse functions. The polarisability is the electronic part alone, from the dipole in small static fields."}, "checks_against_measurements": ["On 13 measured peak cross sections of main-group molecules (etchants, CO2 and halides of Si, Ga, Ge and Sn), BEB on Hartree–Fock's levels is off by a mean of 1.54 Å² (20.6%), and it misses the limits that were set beforehand (20% in values, 50% in their differences, and 85% of those with the right sign). Its mean signed error is -9.8%, and its largest is 3.71 Å². Its differences between related molecules are 38% off, and 10 of the 11 that are clearly not zero have the right sign. On those 13, BEB on G₀W₀'s levels is off by 22.7%, and misses the limits too. On 7 more (alcohols, oxides of nitrogen and C2H2), which are too few to judge, the two are off by 12.5% and 20.6%, or 16.1% and 19.5% with a rough value for SiMe4.", "The rates, and the cross sections away from the peak, aren't checked.", "On 240 measured photoelectron bands up to 20 eV, of 50 small closed-shell molecules with no metal (matched in order), G₀W₀ is off by a mean of 0.24 eV (1.6%) and at most 1.0 eV, which passes the limit of 3% that was set beforehand. On 58 measured first bands of closed shells, many with heavy atoms, G₀W₀ is off by a mean of 0.15 eV (1.3%) and at most 0.5 eV, which passes the limit of 3% that was set beforehand. Radicals' aren't checked.", "On 16 measured polarisabilities (of hydrides, halides, three metallocenes and OsO4), ωB97M-V is off by a mean of 0.31 Å³ (3.6%), which passes the limit of 6% that was set beforehand, as do its trends. It had no case like this one, so this counts as unchecked."], "vertical_ionisation_energy_eV": {"ωB97M-V": 10.15, "PBE0-D3(BJ)": 9.8, "r²SCAN-D4": 9.55, "B2GP-PLYP-D3(BJ)": 10.09, "CCSD(T)": 10.27}, "Hartree–Fock_orbitals_[binding_eV,kinetic_eV,electrons]": [[11.1, 28.9, 2, "moved to the ionisation energy"], [12.0, 25.0, 4], [12.4, 23.7, 2], [13.0, 24.1, 2], [13.4, 22.6, 2], [13.7, 26.9, 4], [14.3, 24.4, 2], [14.3, 32.1, 2], [14.8, 29.0, 2], [15.4, 26.7, 2], [16.4, 23.3, 2], [17.0, 23.7, 4], [18.7, 19.4, 2], [23.0, 33.9, 2], [23.7, 30.7, 2], [28.1, 33.1, 4], [29.0, 14.6, 2], [29.9, 14.5, 2], [305.8, 435.9, 8]], "BEB_cross_section_Å²": {"12 eV": 0.256, "15 eV": 2.05, "20 eV": 6.68, "30 eV": 13.3, "50 eV": 18.8, "70 eV": 19.9, "100 eV": 19.2, "200 eV": 14.9, "500 eV": 8.61, "1000 eV": 5.18}, "its_peak": {"eV": 72, "Å²": 19.9}, "BEB_rate_coefficient_for_Maxwellian_electrons_m³_per_s": {"kT = 2 eV": {"value": 3e-16, "with_the_methods'_highest_and_lowest_ionisation_energies": [2.9e-16, 3.5e-16]}, "kT = 3 eV": {"value": 3e-15, "with_the_methods'_highest_and_lowest_ionisation_energies": [3e-15, 3.3e-15]}, "kT = 5 eV": {"value": 2.3e-14, "with_the_methods'_highest_and_lowest_ionisation_energies": [2.3e-14, 2.4e-14]}, "kT = 10 eV": {"value": 1.3e-13, "with_the_methods'_highest_and_lowest_ionisation_energies": [1.3e-13, 1.3e-13]}}, "on_G₀W₀'s_levels": {"G₀W₀_levels_[binding_eV,kinetic_eV,electrons,make-up]": [[10.5, 29.6, 2, "50% C 2p, 30% Cl 3p"], [11.3, 25.2, 4, "82% Cl 3p"], [11.6, 23.9, 2, "97% Cl 3p"], [12.2, 24.7, 2, "61% Cl 3p"], [12.6, 23.3, 2, "57% Cl 3p, 21% C 2p"], [12.9, 27.8, 4, "42% C 2p, 38% H 1s"], [13.4, 32.7, 2, "75% C 2p, 21% H 1s"], [13.5, 24.1, 2, "46% Cl 3p, 24% C 2p"], [13.9, 28.6, 2, "62% C 2p"], [14.5, 27.7, 2, "60% C 2p, 25% H 1s"], [15.3, 23.5, 2, "63% C 2p, 22% H 1s"], [15.8, 23.9, 4, "62% C 2p, 29% H 1s"], [17.2, 20.2, 2, "31% C 2p, 23% Cl 3p"], [20.6, 34.9, 2, "39% C 2s, 37% H 1s"], [21.1, 30.9, 2, "35% C 2s, 30% H 1s"], [24.4, 14.8, 2, "88% Cl 3s"], [24.4, 33.8, 4, "55% C 2s, 25% H 1s"], [25.2, 14.4, 2, "66% Cl 3s"], [279.9, 435.5, 8, "99% C 1s", "DFT's"]], "BEB_cross_section_Å²": {"12 eV": 0.393, "15 eV": 2.9, "20 eV": 8.23, "30 eV": 15.7, "50 eV": 21.3, "70 eV": 22.2, "100 eV": 21.3, "200 eV": 16.4, "500 eV": 9.38, "1000 eV": 5.62}, "its_peak": {"eV": 69, "Å²": 22.2}, "BEB_rate_coefficient_for_Maxwellian_electrons_m³_per_s": {"kT = 2 eV": 4e-16, "kT = 3 eV": 3.9e-15, "kT = 5 eV": 2.8e-14, "kT = 10 eV": 1.5e-13}, "agreement": "Its first level, at 10.46 eV, is 3% above ωB97M-V's vertical ionisation energy. Its peak is 12% above that on Hartree–Fock's levels, and its rate at kT = 3 eV is 29% above theirs."}, "in_ωB97M-V": {"dipole_moment_D": 3.11, "mean_polarisability_Å³": 16.0}, "atoms_in_ωB97X-D3(BJ)_Å": "Ge 0.000 0.000 0.000; C 2.404 -0.884 1.360; C 1.012 -1.357 0.936; H 3.003 -0.585 0.486; H 2.339 -0.013 2.031; H 2.950 -1.680 1.889; H 0.409 -1.661 1.808; H 1.072 -2.230 0.265; C -2.471 0.717 -1.335; C -1.781 -0.442 -0.614; H -3.482 0.432 -1.667; H -1.899 1.029 -2.222; H -2.567 1.594 -0.676; H -1.684 -1.323 -1.269; H -2.353 -0.761 0.273; Cl 1.152 0.636 -1.708; Cl -0.148 1.726 1.285", "run_times": ["ωB97X-D3(BJ) relaxations of a neutral species, with its vibrations, and its single points in four functionals and with spin–orbit coupling, and its ions at that structure, its Hartree–Fock orbitals and its dipole in small fields, in PySCF (17 atoms): 843 s on 8 vCPUs (AMD EPYC).", "ωB97X-D3(BJ) single points of a neutral and its cation, with the neutral's Hartree–Fock orbitals and G0W0 levels, in PySCF (17 atoms): 168 s on 8 vCPUs (AMD EPYC)."]}